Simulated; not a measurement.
{"material": "ScNiGa₂ on InP(001)", "family": "metallic compounds on III–V and II–VI semiconductors", "design": {"semiconductor": "InP", "face": "(001)", "contact": "ScNiGa2"}, "name": "ScNiGa₂ on InP(001)", "semiconductor": "InP", "semiconductor_face": "(001)", "contact": "ScNiGa2", "contact_structure": "relaxed from COD 1522446", "contact_space_group": "Cmcm", "spin": "none, so any magnetic order is left out", "terminating_element": null, "segregated_element": null, "method": "Periodic cells of alternating semiconductor and contact, each with two interfaces and its own orientation of the contact, which takes the strain. The learned potential PET-MAD chose each cell's endings and arrangement. Our DFT code then relaxed all but the semiconductor's middle in r²SCAN (PAW, 480 eV). A barrier joins r²SCAN's Fermi level to the bulk's HSE06 band edges through the electrostatic potential in that middle, with spin–orbit coupling in the valence edge. It and the interface energy are means of the cell's two interfaces. The interface energy is against the bulk semiconductor and the strained contact, whose strain energy is the learned potential's, at the chemical potentials given, which are in the middle of any range that is left free, and against the pure element for any added atoms. That with no reservoir has each cell at the potentials that favour it least, of those that the two crystals allow. A relaxation has settled once its forces are under 0.12 eV/Å and the next step promises under 0.03 eV, or once they are under 0.35 eV/Å and two steps have gained under 0.03 eV.", "check_against_measurements": {"summary": "This method failed its comparison with measurements on such contacts. Against 47 published barriers of cleanly laid contacts on III–V crystals, nearly all pure metals and two on an antimony-covered face, it was 0.30 eV off (root mean square), and 0.19 eV too low on average. The difference between two contacts on one crystal was 0.22 eV off, which is worse than the 0.17 eV of predicting none, though the difference between two semiconductors under one metal did beat that. These compounds, the ordered alloys and interface energies are unchecked. So these values are this method's, and aren't known to be a real contact's.", "properties": {}}, "notes": ["with one cell, the barrier is that of the arrangement found, and another search could give a different one", "every interface is clean and at 0 K; the search lets the outer 3 to 4 Å of each crystal mix, which for a reactive metal can take up most or all of the contact, as that may be only 11 Å thick", "the search is short and can miss the lowest arrangement, and the barriers have no image lowering or band bending", "the k-mesh is shifted to leave out the zone's centre, so states at a band's very edge aren't sampled; a negative barrier means that the Fermi level lies in the band, and its size is rough", "VASP supplied the band edges' small steps from the k-mesh to the true extrema, and the spin–orbit shift"], "caution": "Some of these results are doubtful; see the notes after them.", "electron_barrier_eV": 0.34, "hole_barrier_eV": 0.99, "hse06_band_gap_eV": 1.34, "interface_energy_J_per_m2": 0.11, "interface_energy_with_no_reservoir_J_per_m2": 1.48, "values_are": "means over the cells", "cells_without_a_result": 0, "barrier_standard_error_eV": 0.14, "barrier_standard_error_is": "from the 0.14 eV by which such a contact's cells usually scatter", "chemical_potentials_against_the_elements_eV": {"In": -0.38, "P": -0.38, "Sc": -0.93, "Ni": -0.93, "Ga": -0.46}, "cells": [{"contact_face": "(010)", "contact_strains_percent": [4.0, -2.3], "area_angstrom2": 104.6, "formula": "Ga48In48Ni24P56Sc32", "electron_barrier_eV": 0.34, "hole_barrier_eV": 0.99, "interface_energy_J_per_m2": 0.11, "rough_electron_barriers_at_the_semiconductors_upper_and_lower_faces_from_the_field_in_its_middle_eV": [0.28, 0.41], "k_mesh": [4, 2, 1], "largest_force_eV_per_angstrom": 0.03, "relaxation_settled": true, "thickest_mixed_layer_angstrom": 0.3, "contact_atoms": 104, "contact_atoms_over_3.6_angstrom_from_the_semiconductors": 76, "structure_from_the_learned_potential": {"lattice_angstrom": [[8.349, 0.0, 0.0], [0.0, 12.523, 0.0], [4.169, 4.205, 41.462]], "species": ["Ni", "Ni", "Ni", "Ni", "Ga", "Ga", "Ga", "Ga", "Ga", "Ga", "Ga", "Ga", "Sc", "Sc", "Sc", "Sc", "Sc", "Sc", "P", "P", "P", "P", "Sc", "Sc", "P", "P", "P", "P", "In", "In", "In", "In", "In", "In", "P", "P", "P", "P", "P", "P", "In", "In", "In", "In", "In", "In", "P", "P", "P", "P", "P", "P", "In", "In", "In", "In", "In", "In", "P", "P", "P", "P", "P", "P", "In", "In", "In", "In", "In", "In", "P", "P", "P", "P", "P", "P", "In", "In", "In", "In", "In", "In", "P", "P", "P", "P", "P", "P", "In", "In", "In", "In", "In", "In", "P", "P", "P", "P", "P", "P", "In", "In", "In", "In", "In", "In", "P", "P", "P", "P", "P", "P", "In", "In", "In", "In", "In", "In", "P", "P", "P", "P", "P", "P", "Sc", "Sc", "Sc", "Sc", "Sc", "Sc", "Sc", "Sc", "Ga", "Ga", "Ga", "Ga", "Ga", "Ga", "Ga", "Ga", "Ni", "Ni", "Ni", "Ni", "Ni", "Ni", "Ni", "Ni", "Ga", "Ga", "Ga", "Ga", "Ga", "Ga", "Ga", "Ga", "Sc", "Sc", "Sc", "Sc", "Sc", "Sc", "Sc", "Sc", "Ga", "Ga", "Ga", "Ga", "Ga", "Ga", "Ga", "Ga", "Ni", "Ni", "Ni", "Ni", "Ni", "Ni", "Ni", "Ni", "Ga", "Ga", "Ga", "Ga", "Ga", "Ga", "Ga", "Ga", "Sc", "Sc", "Sc", "Sc", "Sc", "Sc", "Sc", "Sc", "Ga", "Ga", "Ga", "Ga", "Ga", "Ga", "Ga", "Ga", "Ni", "Ni", "Ni", "Ni"], "cartesian_positions_angstrom": [[0.005, 10.429, -15.736], [4.18, 10.431, -15.701], [0.004, 4.172, -15.464], [4.179, 4.17, -15.464], [2.092, 11.7, -15.156], [2.093, 9.16, -15.156], [6.265, 11.701, -15.157], [6.266, 9.16, -15.156], [6.265, 2.865, -15.07], [2.091, 2.866, -15.07], [6.266, 5.474, -15.07], [2.092, 5.474, -15.07], [4.176, 1.122, -14.012], [0.002, 1.119, -14.013], [0.005, 7.222, -14.018], [4.177, 7.22, -14.017], [0.0, 10.433, -13.162], [4.174, 10.431, -13.111], [2.094, 12.225, -12.85], [2.095, 8.638, -12.851], [6.257, 12.226, -12.852], [6.258, 8.637, -12.85], [2.113, 4.172, -12.574], [6.28, 4.171, -12.573], [0.007, 5.904, -11.824], [8.345, 2.433, -11.82], [4.171, 2.431, -11.812], [4.182, 5.908, -11.815], [6.813, 10.424, -10.523], [1.515, 10.438, -10.515], [6.262, 2.064, -10.248], [2.077, 2.07, -10.246], [6.272, 6.272, -10.247], [2.086, 6.275, -10.249], [6.267, 12.428, -8.936], [2.081, 8.434, -8.937], [2.075, 12.438, -8.93], [6.273, 8.427, -8.932], [6.264, 4.168, -8.756], [2.092, 4.173, -8.756], [4.172, 12.488, -7.433], [4.178, 4.174, -7.313], [4.174, 8.383, -7.436], [-0.005, 12.526, -7.399], [0.003, 4.173, -7.321], [0.003, 8.343, -7.4], [4.176, 2.043, -5.912], [4.176, 6.304, -5.913], [4.175, 10.434, -5.922], [0.001, 2.065, -5.894], [0.002, 6.28, -5.894], [0.001, 10.434, -5.925], [6.262, 10.436, -4.428], [6.262, 2.087, -4.428], [6.262, 6.262, -4.428], [2.087, 10.436, -4.428], [2.087, 2.087, -4.428], [2.087, 6.262, -4.428], [6.262, 0.0, -2.952], [6.262, 4.174, -2.952], [6.262, 8.349, -2.952], [2.087, 0.0, -2.952], [2.087, 4.174, -2.952], [2.087, 8.349, -2.952], [0.0, 8.349, -1.476], [0.0, 12.524, -1.476], [0.0, 4.174, -1.476], [4.174, 8.349, -1.476], [4.174, 12.524, -1.476], [4.174, 4.174, -1.476], [0.0, 10.436, 0.0], [0.0, 2.087, 0.0], [0.0, 6.262, 0.0], [4.174, 10.436, 0.0], [4.174, 2.087, 0.0], [4.174, 6.262, 0.0], [2.087, 6.262, 1.476], [2.087, 10.436, 1.476], [2.087, 2.087, 1.476], [6.262, 6.262, 1.476], [6.262, 10.436, 1.476], [6.262, 2.087, 1.476], [2.087, 8.349, 2.952], [2.087, 0.0, 2.952], [2.087, 4.174, 2.952], [6.262, 8.349, 2.952], [6.262, 0.0, 2.952], [6.262, 4.174, 2.952], [4.174, 4.174, 4.428], [4.174, 8.349, 4.428], [4.174, 12.524, 4.428], [0.0, 4.174, 4.428], [0.0, 8.349, 4.428], [0.0, 0.0, 4.428], [4.176, 6.276, 5.903], [4.175, 10.428, 5.958], [4.173, 2.081, 5.873], [0.001, 6.269, 5.959], [0.001, 10.421, 5.903], [-0.0, 2.091, 5.874], [6.259, 2.086, 7.317], [6.222, 6.296, 7.419], [6.301, 10.406, 7.418], [2.086, 2.087, 7.32], [2.127, 6.297, 7.418], [2.047, 10.407, 7.419], [2.136, 4.176, 8.842], [6.21, 4.173, 8.841], [6.304, 12.524, 8.847], [2.034, 12.524, 8.85], [6.265, 8.351, 8.977], [2.09, 8.351, 8.977], [8.341, 0.932, 10.099], [4.173, 3.256, 10.104], [8.348, 3.78, 10.184], [4.169, 0.412, 10.197], [4.178, 8.694, 10.446], [0.002, 8.023, 10.452], [8.346, 5.838, 11.838], [4.174, 10.868, 11.849], [0.003, 9.612, 12.542], [4.17, 7.125, 12.549], [8.345, 0.98, 12.721], [4.177, 3.236, 12.725], [6.546, 11.529, 12.789], [1.799, 11.529, 12.79], [2.37, 5.212, 12.792], [5.97, 5.216, 12.796], [2.084, 8.371, 14.203], [6.258, 8.369, 14.203], [2.085, 2.105, 14.26], [6.257, 2.107, 14.263], [4.171, 0.264, 14.766], [8.346, 6.484, 14.746], [8.348, 3.95, 14.775], [4.173, 10.255, 14.749], [8.346, 10.212, 14.984], [4.173, 6.524, 14.984], [8.348, 0.202, 15.015], [4.172, 4.01, 15.02], [6.235, 11.48, 15.372], [2.061, 5.258, 15.373], [6.288, 5.256, 15.375], [2.113, 11.478, 15.374], [4.176, 2.087, 16.397], [4.176, 8.424, 16.355], [0.001, 2.122, 16.398], [0.001, 8.312, 16.356], [2.078, 3.382, 16.975], [2.082, 9.632, 16.975], [6.274, 3.382, 16.976], [6.27, 9.633, 16.975], [2.099, 0.83, 16.975], [2.096, 7.104, 16.976], [6.252, 0.83, 16.976], [6.256, 7.104, 16.976], [4.176, 11.491, 17.542], [4.177, 5.237, 17.629], [0.002, 11.502, 17.628], [0.001, 5.25, 17.545], [-0.0, 2.108, 19.03], [-0.0, 8.365, 19.028], [4.174, 2.106, 19.029], [4.174, 8.373, 19.027], [2.08, 10.233, 19.564], [2.084, 3.984, 19.565], [6.264, 10.233, 19.563], [6.261, 3.984, 19.566], [2.085, 0.234, 19.565], [2.089, 6.508, 19.564], [6.258, 0.234, 19.565], [6.254, 6.508, 19.564], [-0.003, 11.49, 20.224], [-0.003, 5.259, 20.191], [4.172, 11.482, 20.19], [4.172, 5.252, 20.223], [2.086, 2.108, 21.101], [2.087, 8.37, 21.112], [6.261, 2.108, 21.101], [6.262, 8.37, 21.111], [-0.001, 3.377, 21.719], [0.0, 9.621, 21.76], [4.174, 3.367, 21.728], [4.174, 9.626, 21.756], [-0.0, 0.85, 21.733], [0.0, 7.114, 21.758], [4.174, 0.84, 21.72], [4.175, 7.12, 21.762], [2.087, 11.49, 22.254], [2.089, 5.252, 22.254], [6.264, 11.49, 22.253], [6.262, 5.253, 22.254], [6.262, 2.111, 23.72], [6.261, 8.372, 23.712], [2.083, 2.111, 23.72], [2.085, 8.372, 23.712], [-0.004, 10.206, 24.426], [-0.004, 4.027, 24.327], [4.17, 10.204, 24.424], [4.171, 4.034, 24.323], [-0.005, 0.196, 24.332], [-0.005, 6.541, 24.426], [4.17, 0.189, 24.321], [4.17, 6.544, 24.429], [6.258, 11.484, 24.859], [6.258, 5.263, 24.859], [2.082, 11.484, 24.86], [2.083, 5.264, 24.858]]}, "structure_relaxed_in_r2scan": {"lattice_angstrom": [[8.349, 0.0, 0.0], [0.0, 12.523, 0.0], [4.171, 4.204, 41.49]], "species": ["Ni", "Ni", "Ni", "Ni", "Ga", "Ga", "Ga", "Ga", "Ga", "Ga", "Ga", "Ga", "Sc", "Sc", "Sc", "Sc", "Sc", "Sc", "P", "P", "P", "P", "Sc", "Sc", "P", "P", "P", "P", "In", "In", "In", "In", "In", "In", "P", "P", "P", "P", "P", "P", "In", "In", "In", "In", "In", "In", "P", "P", "P", "P", "P", "P", "In", "In", "In", "In", "In", "In", "P", "P", "P", "P", "P", "P", "In", "In", "In", "In", "In", "In", "P", "P", "P", "P", "P", "P", "In", "In", "In", "In", "In", "In", "P", "P", "P", "P", "P", "P", "In", "In", "In", "In", "In", "In", "P", "P", "P", "P", "P", "P", "In", "In", "In", "In", "In", "In", "P", "P", "P", "P", "P", "P", "In", "In", "In", "In", "In", "In", "P", "P", "P", "P", "P", "P", "Sc", "Sc", "Sc", "Sc", "Sc", "Sc", "Sc", "Sc", "Ga", "Ga", "Ga", "Ga", "Ga", "Ga", "Ga", "Ga", "Ni", "Ni", "Ni", "Ni", "Ni", "Ni", "Ni", "Ni", "Ga", "Ga", "Ga", "Ga", "Ga", "Ga", "Ga", "Ga", "Sc", "Sc", "Sc", "Sc", "Sc", "Sc", "Sc", "Sc", "Ga", "Ga", "Ga", "Ga", "Ga", "Ga", "Ga", "Ga", "Ni", "Ni", "Ni", "Ni", "Ni", "Ni", "Ni", "Ni", "Ga", "Ga", "Ga", "Ga", "Ga", "Ga", "Ga", "Ga", "Sc", "Sc", "Sc", "Sc", "Sc", "Sc", "Sc", "Sc", "Ga", "Ga", "Ga", "Ga", "Ga", "Ga", "Ga", "Ga", "Ni", "Ni", "Ni", "Ni"], "cartesian_positions_angstrom": [[0.002, 10.427, -15.75], [4.177, 10.433, -15.709], [0.002, 4.167, -15.479], [4.177, 4.171, -15.48], [2.093, 11.71, -15.157], [2.094, 9.152, -15.158], [6.26, 11.71, -15.157], [6.26, 9.152, -15.158], [6.262, 2.868, -15.112], [2.091, 2.868, -15.112], [6.265, 5.469, -15.113], [2.089, 5.469, -15.113], [4.176, 1.123, -13.982], [0.002, 1.125, -13.98], [0.003, 7.212, -13.992], [4.176, 7.217, -13.977], [0.002, 10.429, -13.166], [4.176, 10.431, -13.11], [2.096, 12.217, -12.843], [2.094, 8.644, -12.845], [6.256, 12.217, -12.843], [6.257, 8.644, -12.845], [2.108, 4.17, -12.586], [6.266, 4.17, -12.586], [0.003, 5.889, -11.8], [8.351, 2.45, -11.794], [4.176, 2.452, -11.792], [4.177, 5.889, -11.791], [6.851, 10.436, -10.542], [1.494, 10.438, -10.539], [6.265, 2.072, -10.241], [2.086, 2.074, -10.241], [6.271, 6.271, -10.243], [2.083, 6.272, -10.244], [6.27, 12.433, -8.935], [2.08, 8.436, -8.938], [2.079, 12.434, -8.934], [6.27, 8.435, -8.938], [6.262, 4.172, -8.752], [2.092, 4.174, -8.752], [4.174, 12.483, -7.44], [4.176, 4.174, -7.316], [4.175, 8.387, -7.442], [-0.0, 12.529, -7.409], [0.002, 4.173, -7.327], [0.001, 8.342, -7.411], [4.175, 2.041, -5.912], [4.175, 6.306, -5.912], [4.175, 10.435, -5.913], [0.0, 2.065, -5.892], [0.0, 6.282, -5.893], [0.0, 10.435, -5.921], [6.262, 10.436, -4.428], [6.262, 2.087, -4.428], [6.262, 6.262, -4.428], [2.087, 10.436, -4.428], [2.087, 2.087, -4.428], [2.087, 6.262, -4.428], [6.262, 0.0, -2.952], [6.262, 4.174, -2.952], [6.262, 8.349, -2.952], [2.087, 0.0, -2.952], [2.087, 4.174, -2.952], [2.087, 8.349, -2.952], [0.0, 8.349, -1.476], [0.0, 12.524, -1.476], [0.0, 4.174, -1.476], [4.174, 8.349, -1.476], [4.174, 12.524, -1.476], [4.174, 4.174, -1.476], [0.0, 10.436, 0.0], [0.0, 2.087, 0.0], [0.0, 6.262, 0.0], [4.174, 10.436, 0.0], [4.174, 2.087, 0.0], [4.174, 6.262, 0.0], [2.087, 6.262, 1.476], [2.087, 10.436, 1.476], [2.087, 2.087, 1.476], [6.262, 6.262, 1.476], [6.262, 10.436, 1.476], [6.262, 2.087, 1.476], [2.087, 8.349, 2.952], [2.087, 0.0, 2.952], [2.087, 4.174, 2.952], [6.262, 8.349, 2.952], [6.262, 0.0, 2.952], [6.262, 4.174, 2.952], [4.174, 4.174, 4.428], [4.174, 8.349, 4.428], [4.174, 12.524, 4.428], [0.0, 4.174, 4.428], [0.0, 8.349, 4.428], [0.0, 0.0, 4.428], [4.174, 6.278, 5.895], [4.174, 10.429, 5.956], [4.173, 2.083, 5.871], [-0.0, 6.27, 5.955], [-0.0, 10.422, 5.896], [-0.001, 2.092, 5.871], [6.26, 2.088, 7.324], [6.22, 6.298, 7.415], [6.303, 10.407, 7.416], [2.087, 2.088, 7.324], [2.129, 6.298, 7.415], [2.045, 10.407, 7.416], [2.148, 4.18, 8.828], [6.199, 4.179, 8.828], [6.319, 12.524, 8.835], [2.026, 12.524, 8.836], [6.262, 8.353, 8.978], [2.087, 8.353, 8.979], [8.347, 0.947, 10.104], [4.173, 3.244, 10.108], [8.348, 3.788, 10.166], [4.173, 0.403, 10.177], [4.175, 8.709, 10.444], [0.0, 8.007, 10.45], [8.346, 5.82, 11.829], [4.173, 10.887, 11.839], [-0.001, 9.62, 12.544], [4.172, 7.113, 12.549], [8.347, 0.99, 12.734], [4.172, 3.227, 12.735], [6.543, 11.544, 12.784], [1.804, 11.544, 12.784], [2.367, 5.192, 12.787], [5.977, 5.192, 12.787], [2.085, 8.37, 14.181], [6.26, 8.37, 14.181], [2.086, 2.108, 14.276], [6.259, 2.108, 14.276], [4.172, 0.255, 14.768], [8.347, 6.487, 14.785], [8.347, 3.962, 14.77], [4.173, 10.255, 14.782], [8.347, 10.214, 14.992], [4.172, 6.525, 14.994], [8.347, 0.208, 15.031], [4.172, 4.006, 15.035], [6.236, 11.48, 15.37], [2.062, 5.26, 15.371], [6.284, 5.26, 15.372], [2.11, 11.48, 15.37], [4.173, 2.073, 16.392], [4.173, 8.43, 16.363], [-0.001, 2.14, 16.392], [-0.001, 8.312, 16.368], [2.077, 3.388, 16.979], [2.077, 9.635, 16.974], [6.27, 3.388, 16.979], [6.27, 9.635, 16.973], [2.094, 0.828, 16.979], [2.095, 7.106, 16.973], [6.253, 0.829, 16.979], [6.252, 7.106, 16.973], [4.173, 11.489, 17.568], [4.173, 5.247, 17.64], [-0.001, 11.496, 17.638], [-0.001, 5.253, 17.569], [-0.002, 2.117, 19.007], [-0.002, 8.367, 19.034], [4.173, 2.1, 19.004], [4.173, 8.376, 19.031], [2.084, 10.226, 19.567], [2.087, 3.985, 19.573], [6.261, 10.226, 19.567], [6.258, 3.985, 19.573], [2.082, 0.234, 19.573], [2.086, 6.516, 19.566], [6.263, 0.234, 19.572], [6.259, 6.516, 19.566], [-0.002, 11.487, 20.233], [-0.002, 5.261, 20.212], [4.172, 11.483, 20.211], [4.173, 5.257, 20.232], [2.088, 2.11, 21.117], [2.085, 8.371, 21.121], [6.257, 2.109, 21.116], [6.26, 8.371, 21.121], [-0.002, 3.38, 21.716], [-0.002, 9.62, 21.769], [4.172, 3.37, 21.714], [4.172, 9.626, 21.772], [-0.002, 0.853, 21.716], [-0.002, 7.119, 21.773], [4.172, 0.84, 21.715], [4.172, 7.124, 21.769], [2.081, 11.488, 22.266], [2.085, 5.258, 22.266], [6.264, 11.487, 22.266], [6.26, 5.258, 22.266], [6.262, 2.111, 23.746], [6.261, 8.372, 23.725], [2.083, 2.111, 23.747], [2.084, 8.372, 23.725], [-0.002, 10.212, 24.447], [-0.002, 4.021, 24.343], [4.172, 10.205, 24.443], [4.172, 4.026, 24.349], [-0.002, 0.204, 24.349], [-0.002, 6.536, 24.442], [4.172, 0.192, 24.343], [4.172, 6.537, 24.45], [6.262, 11.503, 24.861], [6.258, 5.242, 24.862], [2.082, 11.503, 24.862], [2.086, 5.242, 24.861]]}}], "notes_on_the_results": {"notes": ["in cell 1 the two interfaces together are rich in the semiconductor's anions, as the search could choose among a face's endings and add atoms; a real contact with fewer to draw on could have another barrier", "the search could add or remove atoms at the chemical potentials given, as if from a reservoir, and the interface energy includes what that gained; had the two crystals been their only source, with pure elements left over, the same cells would give 1.48 J/m², or less if those elements reacted in turn"]}, "run_times": ["structure search with the learned potential PET-MAD (208 atoms): 1,132 s on 16 vCPUs (AMD EPYC).", "r²SCAN relaxation in our DFT code (208 atoms): 132 s on 60 vCPUs (AMD EPYC).", "r²SCAN single point in our DFT code (208 atoms): 609 s on 60 vCPUs (AMD EPYC)."]}